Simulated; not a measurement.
{"formula": "BaSn2Sb2", "space_group": "I4/mmm", "property": "Bader charges", "method": {"name": "r²SCAN+rVV10, with Bader's analysis of the density", "program": "our DFT code", "known_error": "In our tests on over 100 crystals, our DFT code's and VASP's mean charges of an element differed by 0.01 e in the median, and by about 0.3 e at most, in perchlorates, where our DFT code's match a calculation with all the electrons."}, "notes": ["A Bader charge is not an oxidation state: in a salt it's usually smaller, and in an alloy it also counts how the atoms share the space.", "Our own script averages the atoms' charges, and gives any maximum of the density on a bond between two like atoms of a non-metal or metalloid to those atoms.", "Electrons between the atoms, as in an electride, count as an atom's unless the density has a maximum there.", "The values leave out spin–orbit coupling."], "caution": "The crystal's structure or ground state is in some doubt; see the notes after the results.", "values": {"mean_charges_e": {"Ba": 1.32, "Sn": 0.06, "Sb": -0.72}, "mean_basin_volumes_Å3": {"Ba": 29.7, "Sn": 29.1, "Sb": 38.0}}, "structure": {"cell": {"a": 5.773, "c": 9.837}, "sites": [["Ba", "2a", 0, 0, 0], ["Sn", "4e", 0, 0, 0.3505], ["Sb", "4d", 0, 0.5, 0.25]], "relaxed_in": "r²SCAN+rVV10", "starting_structure": "a calculated one from the Alexandria database"}, "ground_state": {"method": "r²SCAN+rVV10", "program": "our DFT code", "energy_above_hull_meV_per_atom": 91, "magnetic_order": "none"}, "notes_on_the_results": {"notes": ["The remaining notes are on the crystal's structure and ground state.", "Another structure of this formula, one from Alexandria in space group R-3m, lies 89 meV per atom below the crystal."]}, "run_times": {"this_property": ["Our DFT code, r²SCAN+rVV10 single point with Bader charges (5 atoms, 600 k-points): 23 s on 4 vCPUs (Intel Xeon)."]}}